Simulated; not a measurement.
{"formula": "Cs2LaPuO6", "space_group": "Fm-3m", "property": "band gap", "method": {"name": "HSE06, without phonons or spin–orbit coupling", "program": "dft", "known_error": "We have no test on such magnets, and in our tests on four magnetic dioxides of actinides HSE06 missed the measured gap by 0.3 eV on average."}, "notes": ["Whether the gap is direct is judged in the zone of the magnetic cell, which is twice as large as the crystal's primitive cell and folds its bands.", "Spin–orbit coupling, which is left out, splits a partly filled f shell, and may change this gap markedly.", "The remaining notes are on the crystal's structure and ground state.", "A partly filled 5f shell has several states in r²SCAN, and a calculation can end in one that is up to 0.1 eV per atom above the lowest, with another gap and another ranking of the magnetic orders.", "r²SCAN puts the filled 5f levels of plutonium too high and the empty ones too low, so the real gap may be much wider than r²SCAN's, as it was by 1.5 to 2 eV in our tests of three dioxides.", "r²SCAN can choose the wrong magnetic order, or give one to a crystal that really has none."], "caution": "The crystal's structure or ground state is in some doubt; see the notes after the results.", "structure": {"cell": {"a": 8.936}, "sites": [["Cs", "8c", 0.25, 0.25, 0.25], ["La", "4a", 0, 0, 0], ["Pu", "4b", 0.5, 0.5, 0.5], ["O", "24e", 0.2739, 0, 0]], "relaxed_in": "r²SCAN", "starting_structure": "a calculated one from the Alexandria database"}, "values": {"band_gap_eV": 3.04, "gap_type": "indirect, but nearly direct", "least_direct_gap_eV": 3.06, "band_gap_with_spin_orbit_eV": null}, "ground_state": {"method": "r²SCAN", "program": "dft", "energy_above_hull_meV_per_atom": 0, "band_gap_eV": 1.96, "band_gap_with_spin_orbit_eV": 1.37, "magnetic_order": "antiferromagnetic"}, "notes_on_the_results": {"notes": ["HSE06 with spin–orbit coupling isn't set up here for magnets. The change that the coupling makes in r²SCAN would leave a gap of 2.46 eV, but what it does to this partly filled shell there needn't hold in HSE06.", "The remaining notes are on the crystal's structure and ground state.", "The ground state's moments on plutonium are the spins alone, without the orbital moments that spin–orbit coupling brings. The real moments on plutonium, and their order, may be quite different, or they may vanish."]}, "run_times": {"this_property": ["HSE06 single point with band energies, 2 runs (20 atoms, 25 k-points, bands at 4 k-points, spin-polarised): 3.2 to 4.0 min each on 16 vCPUs (AMD EPYC).", "PBEsol+U single point, 2 runs (20 atoms, 16 k-points, spin-polarised): 11 to 15 s each on 4 vCPUs (Intel Xeon).", "PBEsol+U search for the lowest filling of the orbitals (20 atoms, 16 k-points, spin-polarised, light settings): 47 s on 4 vCPUs (Intel Xeon).", "Together these used 2.0 vCPU-hours."]}}